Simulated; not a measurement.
{"formula": "TiSn6F16", "space_group": "C2/c", "property": "relaxed structure and formation energy", "method": {"name": "r²SCAN+rVV10", "program": "dft", "known_error": "On layered crystals in our tests, it missed measured formation enthalpies by 0.08 eV per atom and volumes by 1.9% on average; but in 131 F-rich crystals, r²SCAN+rVV10, mostly without a U, made every volume smaller than the measured one, by 6% on average. Its competing phases and elements may have used any of our builds. Put on one zero, their energies agreed within 0.13 meV per atom in nine of ten, but about one magnetic run in fifty ended in another state."}, "notes": ["The values with spin–orbit coupling rest on a further run, with no atom moved. All the others leave it out.", "The hull is built from a list of measured and predicted phases of these elements, in the same method. Most of those were relaxed by a learned potential and then loosely by DFT, which in a few left the potential's cell as it was.", "In our tests the cohesive energies of 22 transition metals missed by 0.4 eV per atom on average, and a compound carries its elements' errors in proportion.", "A label such as Sn1 counts that element's sites, in the structure's order.", "Our list of phases has no other structure of this formula, so none was compared.", "The gap of a halide in r²SCAN+rVV10 is typically 25 to 35% too narrow, by our tests."], "values": {"formation_energy_eV_per_atom": -2.731, "energy_above_hull_meV_per_atom": 0, "cohesive_energy_eV_per_atom": 4.47, "band_gap_eV": 2.61, "gap_is_direct": false, "least_direct_gap_eV": 2.62, "density_g_per_cm3": 4.81, "volume_Å3_per_atom": 15.99, "magnetic_order": "none", "formation_energy_with_spin_orbit_eV_per_atom": -2.722, "band_gap_with_spin_orbit_eV": 2.6, "least_direct_gap_with_spin_orbit_eV": 2.6, "dimensions_of_bonding": 2, "is_polar": false, "nearest_neighbours_Å": {"Ti–F": 1.86, "Sn–F": 2.07}, "neighbours": {"Ti": "6 F (2 at 1.86 and 4 at 1.88 Å) [TiF₆ octahedron]", "Sn1": "6 F (3 at 2.08 to 2.17 and 3 at 2.57 to 2.70 Å)", "Sn2": "4 F (3 at 2.07 to 2.19 and 1 at 2.84 Å) [distorted SnF₃ trigonal pyramid; 2 more F at 2.95 to 3.02 Å]", "Sn3": "6 F (4 at 2.17 to 2.35 and 2 at 2.83 to 2.87 Å) [3 more F at 3.18 to 3.28 Å]", "F1": "1 Ti at 1.88 Å and 2 Sn at 2.57 and 2.84 Å", "F2 and F3": "1 Ti at 1.86 to 1.88 Å and 1 Sn at 2.65 to 2.70 Å (Ti–F–Sn 139 to 141°)", "F4": "2 Sn at 2.08 and 2.35 Å (127° apart)", "F5, F7 and F8": "2 Sn at 2.07 to 2.27 Å (124 to 142° apart)", "F6": "3 Sn (1 at 2.17, 1 at 2.19 and 1 at 2.83 Å, the nearest two 124° apart)"}, "shortest_distances_of_other_pairs_Å": {"Sn–Sn": 3.82, "Ti–Sn": 3.97}, "lowest_mixture_of_other_formulas": [{"formula": "SnF2", "space_group": "Pbcn", "share_of_atoms": 0.652, "formation_energy_eV_per_atom": -2.446, "structure_is_from": "our own calculations"}, {"formula": "TiSnF6", "space_group": "P-1", "share_of_atoms": 0.348, "formation_energy_eV_per_atom": -3.241, "structure_is_from": "our own calculations"}], "energy_above_that_mixture_meV_per_atom": -9}, "structure": {"cell": {"a": 17.811, "b": 7.586, "c": 10.885, "beta": 90.97}, "sites": [["Ti", "4e", 0, 0.1709, 0.25], ["Sn", "8f", 0.0702, 0.331, 0.8929], ["Sn", "8f", 0.1437, 0.1048, 0.5295], ["Sn", "8f", 0.2073, 0.4103, 0.179], ["F", "8f", 0.0419, 0.1671, 0.093], ["F", "8f", 0.068, 0.346, 0.3008], ["F", "8f", 0.069, 0.0023, 0.797], ["F", "8f", 0.1307, 0.4947, 0.0116], ["F", "8f", 0.1504, 0.3594, 0.7504], ["F", "8f", 0.1607, 0.1593, 0.9541], ["F", "8f", 0.2202, 0.0068, 0.6575], ["F", "8f", 0.235, 0.1319, 0.4053]], "relaxed_in": "r²SCAN+rVV10", "before_relaxation": {"source": "a calculated one from the Materials Project", "space_group": "C2/c", "cell": {"a": 18.124, "b": 7.634, "c": 10.901, "beta": 90.79}, "sites": [["Ti", "4e", 0, 0.1685, 0.25], ["Sn", "8f", 0.0703, 0.3257, 0.8935], ["Sn", "8f", 0.1459, 0.1083, 0.5308], ["Sn", "8f", 0.2056, 0.4099, 0.1791], ["F", "8f", 0.038, 0.1636, 0.0898], ["F", "8f", 0.0682, 0.3423, 0.2968], ["F", "8f", 0.0689, 0.0055, 0.7926], ["F", "8f", 0.1291, 0.4904, 0.0138], ["F", "8f", 0.1505, 0.3605, 0.7513], ["F", "8f", 0.1591, 0.1562, 0.9555], ["F", "8f", 0.2208, 0.0078, 0.6587], ["F", "8f", 0.2372, 0.1304, 0.4071]]}}, "notes_on_the_results": {"notes": ["DFT reaches this structure both by itself and after a learned potential has taken the relaxation's first steps. No distortion of lower symmetry was looked for, except any that an order of spins or orbitals brings, so the crystal may be unstable against one.", "Through its 6 F, Ti shares corners with 10 Sn. Through its 6 F, Sn1 shares edges with 2 Sn, and corners with 3 Ti and 2 Sn (Sn–F–Sn 125 to 127°). Through its 4 F, Sn2 shares edges with 2 Sn, and corners with 1 Ti and 1 Sn (Sn–F–Sn 142°). Through its 6 F, Sn3 shares edges with 2 Sn, and corners with 1 Ti and 3 Sn (Sn–F–Sn 125 to 142°).", "The strongest bonds, judged by their lengths, form layers and separate TiF₆ groups, and the shortest contact between those is Sn–F at 2.57 Å.", "The formation energy is relative to ω-Ti (lower in r²SCAN+rVV10 than its usual form), grey Sn and F₂ molecules.", "The SnF₂ in the mixture lies 5 meV per atom below a measured form, which is in space group C2/c (COD 1523455).", "The relaxed crystal is itself among the listed phases, one from the Materials Project, and the Materials Project or the COD lists a sample in its space group.", "No moments survive from a start with parallel spins.", "The band gap is indirect, from a point near k = (1, 0.33, 0) to a point near k = (0.92, 0, −0.42). The least direct gap lies at a point near k = (1, 0.4, 0). Here k is in the reciprocal axes of the conventional cell."]}, "run_times": {"relaxation_and_ground_state": ["The learned potential PET-MAD, first guess at the structure, which DFT may not use (46 atoms): 23 s on 4 vCPUs (AMD EPYC).", "r²SCAN+rVV10 single point, 3 runs (46 atoms): from 10 s (12 k-points) to 20 s (18 k-points, spin-polarised) on 16 vCPUs (AMD EPYC), summing to 48 s.", "r²SCAN+rVV10 relaxation, 3 runs (46 atoms): from 25 s (12 k-points, 7 steps) to 45 s (18 k-points, 9 steps) on 16 vCPUs (AMD EPYC), summing to 1.7 min.", "r²SCAN+rVV10 single point with band energies, 3 runs (46 atoms, 18 k-points): from 18 s (bands at 10 k-points) to 37 s (bands at 50 k-points) on 16 vCPUs (AMD EPYC), summing to 87 s.", "r²SCAN+rVV10+SOC single point with band energies (46 atoms, 12 k-points, bands at 14 k-points): 44 s on 16 vCPUs (AMD EPYC).", "Together these used 76 vCPU-minutes."]}}